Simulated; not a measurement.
{"formula": "LaMgGa", "space_group": "P-62m", "property": "orbital make-up of the electronic states", "method": {"name": "r²SCAN, with Löwdin's projections of the states", "program": "our DFT code", "known_error": "In our tests on 61 crystals, our DFT code and VASP agreed within 0.05 eV on a centre and 1 point on a share nine times in ten, but another choice of orbitals often changes a share by 10 to 60% of itself, and typically moves a centre by 0.1 eV, or by 0.3 for an early metal's d and 0.7 for a metal's p."}, "notes": ["Our DFT code projects the states on free atoms' orbitals, made orthogonal by Löwdin's method, and our own script averages over energy, so counts and shares are approximate.", "A shell's centre is the mean energy of the middle 80% of its filled states, over all its element's atoms, and its marks are the means around their 10% and 90% points. Its count includes its share of the bonds, so a formally empty shell has one too.", "Energies are from the Fermi level, and states are counted down to −12 eV, or −17 for La 5d, Ga 4s and Ga 4p. A shell may have gaps between its marks, so its centre is a mean and needn't be a level. Weight in a distant band can pull a mark far out, and the centre too.", "Densities of states are of both spins, and are converged to about 5%, except beside narrow peaks and in dips. Those at the Fermi level are averaged over about 0.1 eV, so beside a steep edge they take in its tail.", "The rest of the states lies in shells that aren't named, such as most elements' outer s, or in no orbital, as between the atoms. Most metals' empty p shells aren't projected on, so their neighbours' counts and shares take in part of that weight.", "The d shell of La is wide enough to take in part of the neighbours' states, so its weight in the filled states and at the Fermi level can be too high.", "The f shell of La is empty in the free atom, so its count is mixed in from other states, and its weight in the filled states and at the Fermi level depends much on the projection."], "values": {"filled_shells": {"La 5d": {"electrons_per_atom": 2.3, "centre_eV": -1.79, "lower_mark_eV": -5.4, "upper_mark_eV": -0.5}, "La 4f": {"electrons_per_atom": 0.1, "centre_eV": -1.11, "lower_mark_eV": -3.4, "upper_mark_eV": -0.3}, "Ga 4s": {"electrons_per_atom": 1.3, "centre_eV": -6.12, "lower_mark_eV": -7.1, "upper_mark_eV": -3.8}, "Ga 4p": {"electrons_per_atom": 2.8, "centre_eV": -1.57, "lower_mark_eV": -3.4, "upper_mark_eV": -0.5}}, "states_at_the_fermi_level_per_eV_per_atom": 0.15, "mean_states_per_eV_per_atom_in_ranges_from_the_fermi_level": {"−1.5 to 0 eV": 0.74, "−0.3 to 0 eV": 0.18, "0 to 0.3 eV": 0.45, "0 to 1.5 eV": 0.71}, "shares_at_the_fermi_level_percent": {"La 5d": 56, "Ga 4p": 26, "La 4f": 5, "Ga 4s": 1, "the rest": 12}, "states_at_the_fermi_level_per_eV_per_atom_of_its_element": {"La 5d": 0.25, "La 4f": 0.022, "Ga 4s": 0.003, "Ga 4p": 0.11}}, "structure": {"cell": {"a": 7.584, "c": 4.628}, "sites": [["La", "3f", 0.4236, 0, 0], ["Mg", "3g", 0.7591, 0, 0.5], ["Ga", "1a", 0, 0, 0], ["Ga", "2d", "1/3", "2/3", 0.5]], "relaxed_in": "r²SCAN", "starting_structure": "a measured one from the Crystallography Open Database"}, "ground_state": {"method": "r²SCAN", "program": "our DFT code", "energy_above_hull_meV_per_atom": 0, "magnetic_order": "none"}, "notes_on_the_results": {"notes": ["Within 1.5 eV of the Fermi level the density of states, per eV and atom and averaged over about 0.1 eV, is highest (1.06) at −0.85 eV. It stays above half of that from −1.63 to −0.33 eV. Within 1.5 eV of the Fermi level it is lowest (0.11) at −0.05 eV."]}, "run_times": {"this_property": ["Our DFT code, r²SCAN single point with density of states (9 atoms, 288 k-points, 1,400-point k-mesh for the density of states): 28 s on 16 vCPUs (Intel Xeon)."]}}